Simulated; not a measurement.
{"material": "amorphous SiO₂/largely crystalline HfO₂ with an oxide layer of 75% Ti and 25% Sn", "family": "dipole layers between amorphous silica and largely crystalline hafnia", "design": {"dopant": "Sn", "codopant": "Ti", "share": 75}, "added_cations_1e14_per_cm2": {"Sn": 1.81, "Ti": 5.44}, "method": "Learned potentials made this structure. NEP89 quenched the two films, and PET-MAD relaxed them, and then, with every mass set to 25 u, melted the middle of the stack at 5000 K, held it at 3200 K for 4.5 ps, cooled it to 1400 K in 9 ps and then to 100 K, and relaxed it. r²SCAN at 500 eV (PAW, Γ point, dipole correction) then relaxed it for up to 12 steps, towards 0.12 eV/Å. Atoms tagged 0 stayed where the potentials put them, and those tagged 2 moved as one body. The undoped stacks' and crystalline oxides' values were calculated beforehand in the DFT code, with the same PAW files. A threshold shift is the vacuum step of a blank, which is the same stack with a layer of HfO₂, less this stack's.", "check_against_measurements": "This method missed its check: for six elements, differences between mean shifts were 0.32 V off, where 0.25 was allowed and predicting no change gives 0.44. That supports a large change's direction, and not its size. The other quantities are unchecked. No measured shift was compared for Sn. Measured with Ti alone, in other stacks: about +0.25 V for 1 nm of its oxide (Maeng et al., Applied Physics Letters 96, 082905, 2010).", "limits": "There is no silicon channel, gate metal or fixed charge, and the layer was put at the interface by hand. The potentials have no explicit long-range electrostatics. PET-MAD's energies favour large dipoles more than r²SCAN's do, so it probably exaggerates differences between layers. The slab's free faces can set its gap. The melt's height is fixed by an assumed volume for each oxide, which the added thickness mostly repeats.", "note": "This is one small glass. Its step scatters from glass to glass by 0.6 to 1.2 V, depending on the layer, so only the mean of many is a prediction. A state's shares are as the DFT code divides it among the atoms, and another division would give other shares.", "zero_of_the_shifts": "The blank only adds HfO₂ to HfO₂, which should shift nothing, yet its vacuum step lies 0.26 ± 0.05 V from that of the stack with no layer, for an unknown cause. So the zero of these shifts is unsure by about that much, and those from the blank were mostly more negative than the measured ones. This layer's mean shift is negative from the blank and positive from the stack with no layer, so the calculation doesn't show which way it moves a threshold.", "threshold_shift_of_all_cells_V": {"mean": -0.15, "standard_error": 0.065, "cells": 123, "mean_from_the_stack_with_no_layer": 0.126}, "r2SCAN": {"vacuum_step_hafnia_less_silica_eV": -0.507, "slab_gap_eV": 2.616, "highest_filled_state_shares": {"O": 0.95, "Si": 0.0, "Hf": 0.05, "Sn": 0.0, "Ti": 0.01}, "lowest_empty_state_shares": {"O": 0.22, "Si": 0.02, "Hf": 0.0, "Sn": 0.02, "Ti": 0.75}, "threshold_shift_V": -0.443, "largest_force_left_eV_per_angstrom": 0.09, "dopants": {"Sn": {"effective_coordination_number": 4.87, "oxygen_bond_angstrom": 2.013, "share_of_its_oxygens_on_Si": 0.11, "share_of_its_oxygens_on_Hf": 0.56}, "Ti": {"effective_coordination_number": 3.93, "oxygen_bond_angstrom": 1.856, "share_of_its_oxygens_on_Si": 0.26, "share_of_its_oxygens_on_Hf": 0.57}}, "Si_O_Si_bridges": 42, "oxygens_on_one_Si": 12, "O_O_bonds": 0}, "structure_from_the_learned_potentials": {"cell_angstrom": [10.5, 10.5, 29.0], "elements": "O O O O Si O O Si O O O Si O O Si O O Si O O O O O O O O O O Si O Si O Si O O Si O Si O O O O Si O Si O O Si O O Si Si Si O O Si O O O O O Si Si O Si Si O Si Si Si O O O O O O O O O O Hf Hf Hf Hf Hf O Hf O O Hf Hf O O O O O O O O Hf O O O Hf Hf O Hf O O Hf Hf O Hf O O Hf O O O O O O Hf O O Hf Hf Hf O O Hf Hf Hf O Hf O O O O O O O O O O O Sn Ti O O O Ti O O O O O Ti Ti O O O Ti O Ti O O Sn", "tags": "010000101011000010001100101101100111011101101010101010001111111000110110212121212221211122121222221122121221111222212111122112112111222211111221111111111111111111111111", "positions_angstrom": [[1.927, 1.31, 7.647], [9.448, 10.451, 11.827], [3.949, 4.829, 5.876], [0.362, 1.265, 5.526], [1.901, 1.433, 6.014], [4.692, 8.739, 5.392], [6.876, 9.628, 12.071], [2.369, 4.428, 6.006], [1.222, 1.165, 12.3], [0.579, 6.617, 7.45], [9.204, 6.152, 11.423], [5.572, 5.676, 12.798], [9.398, 4.539, 7.227], [5.057, 4.369, 8.077], [8.849, 8.543, 6.072], [2.846, 0.21, 5.5], [1.067, 8.996, 12.111], [0.757, 1.27, 8.764], [10.086, 7.746, 5.351], [2.122, 8.178, 5.871], [1.057, 3.034, 15.17], [6.005, 4.074, 12.943], [7.41, 8.107, 5.439], [7.438, 3.297, 8.452], [5.389, 2.707, 10.057], [5.612, 6.641, 6.686], [4.843, 7.932, 9.557], [2.48, 7.274, 10.524], [5.364, 5.053, 6.646], [1.33, 3.759, 11.606], [4.595, 1.36, 10.47], [6.166, 9.104, 7.51], [8.04, 3.655, 6.975], [3.069, 1.928, 10.638], [0.21, 5.17, 9.603], [8.693, 8.393, 9.224], [9.86, 1.13, 7.959], [2.632, 2.965, 14.806], [4.908, 0.806, 11.949], [0.573, 2.691, 9.448], [2.357, 2.89, 5.453], [8.07, 9.811, 9.711], [7.666, 6.179, 10.885], [6.804, 4.389, 6.165], [2.202, 2.417, 11.934], [1.598, 4.3, 7.462], [4.341, 8.682, 11.965], [5.981, 8.136, 6.202], [7.514, 1.545, 11.136], [1.528, 5.65, 5.251], [5.327, 9.854, 12.56], [9.491, 1.085, 6.372], [6.133, 3.841, 9.219], [8.904, 10.156, 5.92], [3.611, 9.394, 7.698], [0.962, 7.053, 5.933], [6.945, 6.459, 12.336], [10.13, 8.145, 9.931], [7.617, 7.252, 9.704], [0.887, 0.133, 9.916], [6.849, 4.839, 10.351], [7.952, 10.491, 11.199], [4.047, 7.485, 10.916], [8.875, 8.168, 7.646], [4.966, 9.235, 8.589], [0.256, 5.11, 7.965], [4.528, 6.067, 11.595], [0.134, 3.782, 10.522], [3.306, 9.262, 6.099], [0.523, 10.439, 11.501], [4.956, 0.143, 9.445], [8.444, 2.309, 6.152], [2.537, 6.56, 23.686], [2.601, 0.257, 20.17], [2.533, 1.311, 23.689], [5.039, 8.954, 16.716], [6.034, 9.0, 23.745], [9.22, 3.491, 11.174], [4.282, 1.35, 21.735], [9.968, 5.475, 15.325], [9.535, 5.189, 22.215], [4.285, 2.604, 23.319], [0.786, 7.852, 23.317], [0.77, 0.885, 19.467], [7.784, 7.853, 23.317], [0.828, 9.227, 18.903], [0.342, 4.07, 19.266], [9.468, 10.453, 20.146], [7.784, 1.353, 21.734], [0.785, 2.602, 23.318], [0.916, 8.3, 14.178], [2.535, 9.001, 23.749], [0.852, 6.492, 12.731], [0.786, 4.074, 21.929], [0.781, 1.352, 21.733], [2.535, 3.752, 23.747], [9.534, 6.557, 23.687], [7.782, 6.603, 21.732], [1.002, 10.005, 15.08], [3.816, 6.137, 15.728], [6.033, 6.559, 23.687], [9.535, 3.748, 23.74], [0.782, 6.096, 18.263], [2.537, 10.439, 22.22], [1.175, 7.417, 19.72], [6.034, 1.31, 23.689], [6.035, 5.189, 22.216], [3.052, 2.866, 13.226], [7.776, 5.876, 17.855], [7.74, 6.677, 19.688], [3.608, 1.767, 19.242], [7.784, 9.326, 21.929], [6.035, 10.439, 22.219], [9.535, 8.997, 23.74], [6.035, 3.751, 23.744], [7.937, 1.187, 19.597], [4.283, 6.6, 21.73], [9.359, 7.783, 19.437], [7.31, 2.858, 18.69], [9.793, 2.417, 19.622], [6.129, 5.219, 19.946], [4.284, 4.074, 21.93], [4.284, 7.851, 23.317], [5.539, 1.817, 15.589], [9.677, 8.164, 16.79], [7.785, 2.604, 23.318], [5.752, 9.498, 18.49], [0.811, 1.15, 16.135], [4.285, 9.324, 21.93], [2.454, 5.51, 20.106], [4.465, 0.188, 15.842], [4.214, 6.387, 19.511], [9.536, 10.439, 22.217], [0.789, 9.325, 21.93], [2.535, 5.189, 22.217], [7.784, 4.075, 21.928], [5.997, 7.776, 19.514], [3.078, 7.945, 19.371], [7.667, 10.025, 18.233], [9.42, 1.868, 15.615], [4.72, 3.386, 18.58], [9.535, 1.307, 23.69], [0.784, 6.6, 21.732], [1.919, 2.849, 19.651], [1.993, 1.292, 17.808], [3.478, 4.205, 15.415], [9.439, 5.98, 13.448], [7.717, 3.05, 12.191], [8.699, 4.135, 13.636], [9.917, 4.057, 17.404], [4.57, 5.95, 17.562], [9.56, 9.289, 18.19], [2.269, 7.219, 15.212], [7.316, 3.852, 16.041], [2.903, 1.439, 15.379], [5.055, 9.897, 14.12], [9.448, 5.243, 20.151], [6.273, 4.169, 18.253], [6.376, 3.051, 14.698], [10.077, 0.52, 17.684], [5.121, 6.198, 14.243], [6.097, 0.332, 20.096], [9.253, 3.571, 15.66], [7.413, 2.023, 13.66], [0.759, 7.267, 11.085], [9.52, 7.854, 14.036], [4.589, 0.622, 17.906], [9.64, 6.203, 17.129]]}, "structure_after_r2SCAN": {"cell_angstrom": [10.5, 10.5, 29.0], "elements": "O O O O Si O O Si O O O Si O O Si O O Si O O O O O O O O O O Si O Si O Si O O Si O Si O O O O Si O Si O O Si O O Si Si Si O O Si O O O O O Si Si O Si Si O Si Si Si O O O O O O O O O O Hf Hf Hf Hf Hf O Hf O O Hf Hf O O O O O O O O Hf O O O Hf Hf O Hf O O Hf Hf O Hf O O Hf O O O O O O Hf O O Hf Hf Hf O O Hf Hf Hf O Hf O O O O O O O O O O O Sn Ti O O O Ti O O O O O Ti Ti O O O Ti O Ti O O Sn", "tags": "010000101011000010001100101101100111011101101010101010001111111000110110212121212221211122121222221122121221111222212111122112112111222211111221111111111111111111111111", "positions_angstrom": [[1.927, 1.31, 7.647], [9.451, 10.464, 11.823], [3.949, 4.829, 5.876], [0.362, 1.265, 5.526], [1.901, 1.433, 6.014], [4.692, 8.739, 5.392], [6.888, 9.637, 12.053], [2.369, 4.428, 6.006], [1.226, 1.182, 12.296], [0.579, 6.617, 7.45], [9.188, 6.138, 11.389], [5.565, 5.69, 12.78], [9.398, 4.539, 7.227], [5.057, 4.369, 8.077], [8.849, 8.543, 6.072], [2.846, 0.21, 5.5], [1.062, 9.01, 12.13], [0.757, 1.27, 8.764], [10.086, 7.746, 5.351], [2.122, 8.178, 5.871], [1.033, 3.048, 15.109], [5.995, 4.092, 12.908], [7.41, 8.107, 5.439], [7.438, 3.297, 8.452], [5.392, 2.713, 10.058], [5.612, 6.641, 6.686], [4.855, 7.932, 9.551], [2.489, 7.324, 10.511], [5.364, 5.053, 6.646], [1.329, 3.763, 11.589], [4.597, 1.363, 10.459], [6.166, 9.104, 7.51], [8.04, 3.655, 6.975], [3.07, 1.924, 10.619], [0.207, 5.162, 9.591], [8.695, 8.387, 9.223], [9.86, 1.13, 7.959], [2.612, 2.981, 14.767], [4.916, 0.817, 11.935], [0.581, 2.691, 9.441], [2.357, 2.89, 5.453], [8.084, 9.809, 9.7], [7.653, 6.184, 10.866], [6.804, 4.389, 6.165], [2.207, 2.427, 11.913], [1.598, 4.3, 7.462], [4.356, 8.703, 11.957], [5.981, 8.136, 6.202], [7.522, 1.543, 11.082], [1.528, 5.65, 5.251], [5.348, 9.872, 12.552], [9.491, 1.085, 6.372], [6.131, 3.84, 9.213], [8.904, 10.156, 5.92], [3.611, 9.394, 7.698], [0.962, 7.053, 5.933], [6.933, 6.476, 12.314], [10.131, 8.137, 9.926], [7.61, 7.252, 9.681], [0.89, 0.129, 9.918], [6.833, 4.848, 10.333], [7.962, 10.498, 11.18], [4.054, 7.509, 10.913], [8.875, 8.168, 7.646], [4.966, 9.235, 8.589], [0.256, 5.11, 7.965], [4.516, 6.085, 11.583], [0.132, 3.782, 10.508], [3.306, 9.262, 6.099], [0.528, 10.452, 11.507], [4.964, 0.148, 9.432], [8.444, 2.309, 6.152], [2.443, 6.509, 23.61], [2.508, 0.187, 20.098], [2.439, 1.26, 23.613], [4.946, 8.918, 16.665], [5.941, 8.949, 23.668], [9.211, 3.49, 11.134], [4.188, 1.299, 21.658], [9.962, 5.482, 15.266], [9.441, 5.138, 22.138], [4.191, 2.552, 23.243], [0.692, 7.801, 23.24], [0.691, 0.851, 19.383], [7.69, 7.802, 23.24], [0.733, 9.184, 18.794], [0.293, 4.038, 19.221], [9.38, 10.417, 20.055], [7.69, 1.302, 21.658], [0.691, 2.551, 23.241], [0.847, 8.268, 14.204], [2.442, 8.949, 23.672], [0.85, 6.477, 12.708], [0.692, 4.023, 21.852], [0.687, 1.3, 21.656], [2.441, 3.7, 23.67], [9.44, 6.506, 23.61], [7.688, 6.551, 21.656], [0.982, 9.991, 15.034], [3.806, 6.155, 15.702], [5.939, 6.508, 23.61], [9.441, 3.697, 23.664], [0.687, 6.073, 18.209], [2.443, 10.388, 22.144], [1.071, 7.398, 19.655], [5.941, 1.259, 23.613], [5.941, 5.138, 22.139], [3.064, 2.881, 13.195], [7.685, 5.834, 17.789], [7.659, 6.643, 19.619], [3.548, 1.702, 19.236], [7.69, 9.274, 21.852], [5.941, 10.388, 22.143], [9.442, 8.946, 23.664], [5.942, 3.7, 23.667], [7.852, 1.157, 19.524], [4.189, 6.549, 21.653], [9.247, 7.768, 19.341], [7.202, 2.822, 18.616], [9.72, 2.39, 19.525], [6.046, 5.176, 19.888], [4.191, 4.022, 21.853], [4.19, 7.8, 23.24], [5.515, 1.823, 15.582], [9.599, 8.1, 16.693], [7.691, 2.552, 23.241], [5.679, 9.454, 18.431], [0.777, 1.14, 16.071], [4.191, 9.272, 21.854], [2.352, 5.454, 20.026], [4.418, 0.196, 15.814], [4.112, 6.352, 19.469], [9.442, 10.387, 22.141], [0.695, 9.274, 21.854], [2.441, 5.137, 22.14], [7.69, 4.024, 21.851], [5.906, 7.725, 19.44], [2.974, 7.895, 19.285], [7.575, 10.006, 18.146], [9.399, 1.846, 15.503], [4.608, 3.36, 18.582], [9.441, 1.255, 23.613], [0.69, 6.548, 21.656], [1.851, 2.782, 19.592], [1.933, 1.239, 17.742], [3.459, 4.22, 15.378], [9.426, 5.968, 13.395], [7.701, 3.049, 12.15], [8.704, 4.112, 13.58], [9.884, 4.019, 17.328], [4.541, 5.882, 17.525], [9.476, 9.263, 18.082], [2.24, 7.213, 15.204], [7.327, 3.847, 15.94], [2.87, 1.447, 15.324], [5.08, 9.925, 14.109], [9.361, 5.206, 20.07], [6.148, 4.148, 18.232], [6.341, 3.048, 14.662], [10.004, 0.482, 17.576], [5.114, 6.208, 14.225], [6.004, 0.293, 20.024], [9.258, 3.547, 15.574], [7.371, 2.021, 13.602], [0.781, 7.32, 11.098], [9.454, 7.85, 13.935], [4.536, 0.605, 17.857], [9.547, 6.149, 17.076]]}, "run_times": ["melt and quench of 2 cells with the learned potential PET-MAD, 64 runs (168 atoms): 2,200 to 5,316 s each on 4 vCPUs (AMD EPYC, Intel Xeon).", "r²SCAN relaxation, 128 runs (168 atoms): 105 to 1,274 s each on 16 vCPUs (AMD EPYC, Intel Xeon).", "HSE06 single point, 4 runs (168 atoms): 670 to 1,073 s each on 16 vCPUs (AMD EPYC, Intel Xeon)."]}